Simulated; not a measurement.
{"formula": "CsAuCl3", "space_group": "I4/mmm", "property": "the gap in a hybrid that is tuned to an exact condition in this crystal", "method": {"name": "an optimally tuned hybrid, starting from the crystal as relaxed in r²SCAN+rVV10", "program": "Our DFT code; Quantum ESPRESSO 7.5 and the patched development version 8.0dev_s227 for the tuning; Wannier90 4.0.3", "run_in": "an optimally tuned hybrid with spin–orbit coupling", "in_general": "It is a PBE-based variant of Wing et al.'s hybrid (arXiv:2012.03278). Exact exchange has a share 1/ε∞ at long range. At short range it is tuned until removing an electron from a valence Wannier function costs its level's depth. Elements beyond Ni bring spin–orbit coupling. On 16 simple solids' measured cells, ours missed measured gaps by 0.13 eV on average, 0.4 at worst, allowing for omitted zero-point motion. Quantum ESPRESSO gives the energies, Wannier90 the function, pydefect the images' term and our DFT code the bands. Our own scripts find the share and the function's level and spread, and take spin–orbit coupling and off-mesh edges from a simpler hybrid.", "caveats": ["With r²SCAN's permittivity in place of a hybrid's, this version's gaps lay 0.1 eV under the published method's on average in 16 solids, and 0.3 eV under at most."]}, "notes": ["The crystal as relaxed in r²SCAN+rVV10 was calculated, with no atom moved, in a hybrid based on PBE whose share of exact exchange changes smoothly with the distance between electrons, from one value to another, and is half-way at 1.3 Å. That distance, set by a range parameter of 0.2 per bohr, is held fixed. Quantum ESPRESSO and Wannier90 tuned the share, and our DFT code gave the bands.", "None of the solids behind this hybrid's stated error has an element beyond Ba, so its error here may be larger."], "caution": "Some of these results are doubtful; see the notes after them.", "structure": {"cell": {"a": 7.342, "c": 10.799}, "sites": [["Cs", "4d", 0, 0.5, 0.25], ["Au", "2a", 0, 0, 0], ["Au", "2b", 0, 0, 0.5], ["Cl", "4e", 0, 0, 0.2143], ["Cl", "8h", 0.2744, 0.2744, 0]], "relaxed_in": "r²SCAN+rVV10", "starting_structure": "a measured one from the Crystallography Open Database"}, "values": {"band_gap_by_the_optimally_tuned_hybrid_in_eV": 1.16, "excess_of_the_least_direct_gap_over_the_band_gap_by_the_optimally_tuned_hybrid_in_eV": 0.04, "tuned_share_of_exact_exchange_at_short_range_in_%": 31.5, "spread_of_the_Wannier_function_that_it's_tuned_on_in_Å²": 4.89}, "notes_on_the_results": {"notes": ["At long range the share is 10.3%, the inverse of the electronic permittivity, which by perturbation theory in r²SCAN is 9.74, the mean of the principal values 3.54, 12.84 and 12.84. One share is a rough description of screening that differs so much by direction.", "The share at short range was tuned on a Wannier function of the topmost isolated valence bands (11.5 per formula unit). Of the functions nearest to Au, which make up 80% of the levels near the valence top, it had the highest mean level in a first trial. Its centre is at Au, and its spread is 4.89 Å². The functions were made from r²SCAN's bands, with a GGA's pseudopotentials, remade without their model core charges. The share is tuned on the valence bands above a separation of 0.5 eV, and with another choice of bands the share, and so the gap, may be appreciably different.", "In exact theory, taking an electron out of the highest filled level costs just that level's depth. A solid's bands are too spread out to show whether a hybrid obeys this, so it is asked of the function. In a cell of 40 atoms, with 0.19 eV added for the hole's periodic images, taking the electron out cost 0.19 eV more than the depth at a share of 24%, and 0.25 eV less than the depth at a share of 41%. A straight line through those gives the tuned share, 31.5%. An error of a tenth in the images' term would move that by 0.7 points.", "Band gap in the tuned hybrid, with spin–orbit coupling: 1.16 eV, indirect, from a point near k = (0.4, 0, 0) to a point near k = (0.5, 0, 0). At their nearest, the two edges' k-points lie 0.09 Å⁻¹ apart. The least direct gap is 1.20 eV, at a point near k = (0.47, 0, 0). Without the coupling the band gap is 1.18 eV. The change that the coupling makes was found on a coarser k-mesh. Here k is in the reciprocal axes of the conventional cell."], "on_the_method": {"caveats": ["The functions were made from r²SCAN's bands, with a GGA's pseudopotentials, remade without their model core charges. The share is tuned on the valence bands above a separation of 0.5 eV, and with another choice of bands the share, and so the gap, may be appreciably different."]}}, "run_times": {"this_calculation": ["Our DFT code, r²SCAN DFPT permittivity and Born charges with their ground state (10 atoms, 5×5×5 k-mesh, 14×14×14 k-mesh for the density and further k-points of its own for the field's response): 47 s on 16 vCPUs (AMD EPYC).", "pydefect, image-charge correction: 2 s on 4 vCPUs (Intel Xeon).", "Our DFT code, PBE-based global hybrid single point, 2 runs (10 atoms): 29 s (3×3×3 k-mesh) and 44 s (75 k-points) on 16 vCPUs (Intel Xeon).", "Our DFT code, PBE-based global hybrid single point with band energies, 2 runs (10 atoms): 84 s (3×3×3 k-mesh, bands at 4 k-points) and 1.8 min (75 k-points, bands at 3 k-points) on 16 vCPUs (Intel Xeon).", "Our DFT code, range-separated hybrid single point, 2 runs (10 atoms): 43 s (3×3×3 k-mesh) and 87 s (75 k-points) on 16 vCPUs (Intel Xeon).", "Our DFT code, r²SCAN+SOC single point with band energies (10 atoms, 75 k-points, with a search for the band edges over many further k-points): 12 s on 16 vCPUs (AMD EPYC).", "Our DFT code, PBE-based global hybrid+SOC single point with band energies (10 atoms, 3×3×3 k-mesh, bands at 3 k-points): 5.2 min on 16 vCPUs (Intel Xeon)."]}}